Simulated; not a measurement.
{"formula": "CaRh3SnSi", "space_group": "P-6m2", "property": "electric field gradients and quadrupole couplings", "method": {"name": "r²SCAN", "program": "dft", "known_error": "In our tests on 74 crystals, 83 quadrupole couplings of various elements lay typically 10% from the measured ones, and within 25% four times in five, though small ones can be far off."}, "notes": ["The gradients are for atoms at rest. Vzz is the tensor's principal value of largest size. A coupling is the size of eQVzz/h, for the isotope's tabulated quadrupole moment Q (Stone, IAEA, INDC(NDS)-0833, 2021).", "Spin–orbit coupling is left out, which can move the gradients at and beside Sn. In our tests it moved some heavy elements' by next to nothing, and Bi's in Bi₂Se₃ by over half."], "caution": "Some of these results are doubtful; see the notes after them.", "structure": {"cell": {"a": 5.77, "c": 3.76}, "sites": [["Ca", "1a", 0, 0, 0], ["Rh", "3k", 0.5107, 0.4893, 0.5], ["Sn", "1c", "1/3", "2/3", 0], ["Si", "1e", "2/3", "1/3", 0]], "relaxed_in": "r²SCAN", "starting_structure": "a calculated one from the Open Quantum Materials Database"}, "values": {"sites": {"Ca": {"Vzz_1e21_V_per_m2": 1.17, "asymmetry": 0.0, "Vzz_axis": "along c", "isotope": "43Ca", "quadrupole_coupling_size_MHz": 1.16, "highest_NQR_line_MHz": 0.248}, "Rh": {"Vzz_1e21_V_per_m2": 5.5, "asymmetry": 0.04}, "Sn": {"Vzz_1e21_V_per_m2": -11.5, "asymmetry": 0.0}, "Si": {"Vzz_1e21_V_per_m2": -4.09, "asymmetry": 0.0}}}, "ground_state": {"method": "r²SCAN", "program": "dft", "energy_above_hull_meV_per_atom": 73, "magnetic_order": "none"}, "notes_on_the_results": {"notes": ["At Rh, Sn and Si, a coarser mesh of k-points may change the gradient by up to a quarter, or by 0.04 × 10²¹ V/m² where it is small."]}, "run_times": {"this_property": ["r²SCAN single point with electric field gradients, 2 runs (6 atoms): 21 s (2,057 k-points) and 43 s (4,312 k-points) on 4 vCPUs (AMD EPYC)."]}}